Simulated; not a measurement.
{"formula": "GeS", "space_group": "Imm2", "property": "piezoelectric response", "method": {"name": "r²SCAN+rVV10, from the Berry phases and stresses of strained cells, the Born charges and the vibrations at Γ, at 0 K, with the response to a field in r²SCAN", "program": "dft", "known_error": "In our tests of r²SCAN on three crystals like wurtzite, d₃₃ was 2 to 20% from the measured one, and a soft crystal's coefficients, or those whose electrons' and atoms' parts largely cancel, can be much further off."}, "notes": ["The coefficients are the independent ones of one domain, in Voigt's notation, with x along a and y in the plane of a and b. e is for a held strain, and d for a free crystal. Both change sign in the inverted crystal."], "caution": "Some of these results are doubtful; see the notes after them.", "values": {"largest_longitudinal_e_C_per_m2": null, "largest_longitudinal_d_pC_per_N": null, "largest_shear_d_pC_per_N": null, "size_of_hydrostatic_d_pC_per_N": null, "largest_longitudinal_g_mV_m_per_N": null, "largest_thickness_coupling_k2_percent": null, "largest_shear_thickness_coupling_k2_percent": null, "largest_clamped_film_e31f_C_per_m2": null, "largest_harvesting_figure_GPa": null, "e_C_per_m2": null, "d_pC_per_N": null}, "structure": {"cell": {"a": 3.564, "b": 12.023, "c": 4.46}, "sites": [["Ge", "4d", 0, 0.1433, 0], ["S", "4d", 0, 0.3379, 0.136]], "relaxed_in": "r²SCAN+rVV10", "starting_structure": "a calculated one from the Alexandria database"}, "ground_state": {"method": "r²SCAN+rVV10", "program": "dft", "energy_above_hull_meV_per_atom": 80, "magnetic_order": "none"}, "notes_on_the_results": {"notes": ["No reliable coefficients were found. With the atoms free, the lowest eigenvalue of the elastic constants, which counts a shear's constant twice, is −23.1 GPa, and still −19.6 GPa with the vibrations and strains stiffened by their likely error, so in this method the structure is mechanically unstable. The lowest eigenvalue belongs to the strain ε₄, with x along a and y in the plane of a and b. What the strained cells gave in r²SCAN+rVV10 follows. Those numbers are for a cell that is held in this shape, and don't count as results. Elastic constants, with the atoms free and no field: C₁₁ = 89.3, C₁₂ = 0.2, C₁₃ = 38.2, C₂₂ = 31.5, C₂₃ = −5.3, C₃₃ = 34.5, C₄₄ = −11.5, C₅₅ = 35.0 and C₆₆ = −8.2 GPa. Piezoelectric stress coefficients, with x along a and y in the plane of a and b: e₁₅ = 0.07, e₂₄ = −0.18, e₃₁ = 0.91, e₃₂ = −0.14 and e₃₃ = −0.78 C/m².", "The remaining notes are on the crystal's structure and ground state.", "Another structure of this formula, a measured one (COD 2107064) in space group Pnma, lies 60 meV per atom below the crystal.", "In r²SCAN+rVV10, a gap as narrow as this crystal's is often half the real one, or less."]}, "run_times": {"this_property": ["r²SCAN+rVV10 finite-difference Γ-point phonons with their ground state (4 atoms, 240 k-points): 25 s on 16 vCPUs (Intel Xeon).", "r²SCAN DFPT permittivity and Born charges with their ground state (4 atoms, 240 k-points, further k-points of its own for the field's response): 60 s on 4 vCPUs (Intel Xeon).", "r²SCAN+rVV10 single point with Berry-phase polarisation, 7 runs (4 atoms, 9×9×9 k-mesh): 21 to 29 s each on 4 vCPUs (Intel Xeon), summing to 3.2 min.", "Together these used 23 vCPU-minutes."]}}